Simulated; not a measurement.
{"formula": "SrGaGeH", "space_group": "P3m1", "property": "Pockels effect", "method": {"name": "r²SCAN perturbation theory for χ⁽²⁾, the Raman tensors, the Born charges and the vibrations at Γ, in a clamped cell at 0 K and at low optical frequency", "program": "The DFT code, with our own scripts for combining those by Veithen, Gonze and Ghosez's formula", "known_error": "In our tests on three crystals whose gaps in r²SCAN are under 1.5 eV, CdSe's r was 0.9 times the measured one, GaAs's 1.4 times, and CuCl's had the wrong sign."}, "notes": ["r is in Voigt's notation, with x along a and z along c. Symmetry gives the entries that aren't listed, and all change sign in the inverted crystal.", "Each largest value is over all polarisations of the light and directions of the field. The field's sense, which isn't given, is the one that makes r positive, and its parts' signs follow that.", "A field E changes the refractive index n by −n³rE/2."], "structure": {"cell": {"a": 4.212, "c": 4.993}, "sites": [["Sr", "1a", 0, 0, 0], ["Ga", "1b", "1/3", "2/3", 0.4447], ["Ge", "1c", "2/3", "1/3", 0.562], ["H", "1b", "1/3", "2/3", 0.0981]], "relaxed_in": "r²SCAN", "starting_structure": "a calculated one from the Materials Project"}, "values": {"largest_r_pm_per_V": 2.01, "largest_n3r_pm_per_V": 66.5, "largest_n3r_over_the_permittivity_along_the_field_pm_per_V": 3.56, "of_the_largest_r": {"light_polarised": "along c", "field": "along c", "electrons_part_pm_per_V": 3.51, "ions_part_pm_per_V": -1.51, "clamped_permittivity_along_the_field": 18.5, "vibrations_that_give_most": [{"frequency_cm-1": 125, "part_pm_per_V": -2.12, "kinetic_energy": "58% on Sr and 36% on Ge"}, {"frequency_cm-1": 1199, "part_pm_per_V": 0.38, "kinetic_energy": "99% on H"}]}, "of_the_largest_n3r": {"light_polarised": "at θ = 50° from z and φ = 30° from x", "field": "at θ = 24° from z and φ = 30° from x", "refractive_index": 3.527, "r_pm_per_V": 1.52, "electrons_part_pm_per_V": 1.94, "ions_part_pm_per_V": -0.43, "vibrations_that_give_most": [{"frequency_cm-1": 125, "part_pm_per_V": -0.78, "kinetic_energy": "58% on Sr and 36% on Ge"}, {"frequency_cm-1": 1199, "part_pm_per_V": 0.22, "kinetic_energy": "99% on H"}]}, "r_pm_per_V": {"r33": -2.01, "r13": -0.93, "r51": -0.5, "r22": 0.21}, "electrons_parts_pm_per_V": {"r33": -3.51, "r13": -0.68, "r51": -1.03, "r22": -0.73}, "ions_parts_pm_per_V": {"r33": 1.51, "r13": -0.25, "r51": 0.52, "r22": 0.95}, "refractive_indices_for_light_polarised": {"across c": 3.888, "along c": 3.161}}, "ground_state": {"method": "r²SCAN", "program": "dft", "energy_above_hull_meV_per_atom": 0, "magnetic_order": "none"}, "notes_on_the_results": {"notes": ["The electrons' response keeps r²SCAN's own gap, which is about 0.9 eV on its k-mesh, though a mesh can miss the band edges. The cell is clamped, as above its acoustic resonances, so the part that a piezoelectric strain adds is left out.", "The ratio of n³r to the clamped permittivity along the field is largest for about the same light and field as n³r. That permittivity is 18.6.", "The remaining notes are on the crystal's structure and ground state.", "At its size, the gap in r²SCAN is typically 20 to 40% too narrow, by our tests, and can be under half the real one."]}, "run_times": {"this_property": ["r²SCAN DFPT Raman tensors and χ⁽²⁾ with their ground state (4 atoms, 180 k-points, 1,859-point k-mesh for the density and further k-points of its own for the field's response): 5.9 min on 16 vCPUs (Intel Xeon).", "r²SCAN DFPT Γ-point phonons, permittivity and Born charges with their ground state (4 atoms, 448 k-points, 1,089-point k-mesh for the density and further k-points of its own for the field's response): 49 s on 16 vCPUs (AMD EPYC).", "Together these used 1.8 vCPU-hours."]}}